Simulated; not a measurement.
{"formula": "CdZn4Se5", "space_group": "I-4m2", "property": "surface energy and band edges", "of": {"face": "(0 0 1)", "terminations": ["half a plane of Zn, with Se at 1.40 Å, Zn at 2.79 Å, Se at 4.18 Å, Zn at 5.58 Å, Se at 6.97 Å and Cd at 8.64 Å beneath it as cut", "half a plane of Zn, with Se at 1.40 Å, Zn at 2.79 Å, Se at 4.18 Å and Cd at 5.85 Å beneath it as cut"]}, "method": {"name": "r²SCAN on a slab, with HSE06 for the band edges that are marked so", "program": "dft", "known_error": "In our tests on ten faces, ionisation energies were on average 0.4 eV off in HSE06 and 0.8 in r²SCAN, and up to 1.1 and 1.7 too low (MgO), and seven faces' affinities 0.3 and 0.4 eV off on average, and up to 0.9 and 1.2; the surface energy is untested."}, "notes": ["The cut leaves half of one plane on each side, and a face that ends in a whole plane can have very different values.", "The cut breaks 12.1 Zn–Se (2.46 Å) bonds per nm², for the two new faces together.", "The slab's two sides differ, so its energy and stress are their means, and any pair of numbers is in the order of the terminations.", "The slab is bare and stoichiometric. A learned potential (PET-OMat) chose its cut and starting positions, from which r²SCAN relaxed it, with its middle held. A reconstruction may have been missed.", "The remaining notes are on the crystal's structure and ground state.", "The gap in r²SCAN is typically 20 to 30% too narrow, by our tests."], "caution": "Some of these results are doubtful; see the notes after them.", "structure": {"cell": {"a": 4.057, "c": 28.986}, "sites": [["Cd", "2a", 0, 0, 0], ["Zn", "4e", 0, 0, 0.2019], ["Zn", "4e", 0, 0, 0.3944], ["Se", "2c", 0, 0.5, 0.25], ["Se", "4f", 0, 0.5, 0.0578], ["Se", "4f", 0, 0.5, 0.6537]], "relaxed_in": "r²SCAN", "starting_structure": "a calculated one from the Materials Project", "slab": {"atoms": 40, "thickness_A": 29.0, "surface_cell": {"a": 5.74, "b": 5.74, "gamma": 90.0}}}, "values": {"mean_surface_energy_J_per_m2": 0.58, "ionisation_energy_eV": [5.66, 5.68], "electron_affinity_eV": [4.07, 4.09], "ionisation_energy_hse06_eV": [5.97, 5.99], "electron_affinity_hse06_eV": [3.85, 3.87], "mean_tensile_surface_stress_averaged_over_directions_N_per_m": -0.2, "outer_atoms_move_out_from_slab_middle_A": [{"Zn": -1.19}, {"Zn": -1.21}]}, "ground_state": {"method": "r²SCAN", "program": "dft", "energy_above_hull_meV_per_atom": 9, "magnetic_order": "none"}, "notes_on_the_results": {"notes": ["Relaxing moves Zn atoms by up to 1.2 Å, so the values are of a face that has rearranged, and may no longer end as it was cut.", "Another cut of this face gives 0.55 J/m², as the mean of its two sides.", "Another cut of this face gives 0.59 J/m².", "The remaining notes are on the crystal's structure and ground state.", "Learned potentials relaxed some other structures of this formula and put them higher, and DFT didn't calculate them, so one may still be lower."]}, "run_times": {"this_property": ["The learned potential PET-OMat, first guess at the structure, which DFT may not use (10 atoms): 10 s on 4 vCPUs (AMD EPYC).", "The learned potential PET-OMat, screening and relaxations of candidate slabs, 4 runs (at most 128 atoms): from 30 s (1 face) to 5.5 min (14 faces) on 16 vCPUs, summing to 7.7 min.", "r²SCAN relaxation in a fixed cell, 10 runs (cell with vacuum): from 11 s (20 atoms, 9 k-points, 4 steps) to 1.9 min (90 atoms, 4 k-points, 5 steps) on 16 vCPUs (AMD EPYC), summing to 6.5 min.", "r²SCAN single point, 15 runs: from 18 s (40 atoms, 16 k-points, cell with vacuum) to 3.9 min (50 atoms, 56 k-points, cell with vacuum) on 16 vCPUs (AMD EPYC), summing to 17 min.", "r²SCAN single point, 11 runs: from 11 s (10 atoms, 48 k-points) to 72 s (60 atoms, 3 k-points, cell with vacuum) on 4 vCPUs (AMD EPYC), summing to 5.3 min.", "r²SCAN single point with band energies, 5 runs (cell with vacuum): from 61 s (40 atoms, 16 k-points, bands at 38 k-points) to 4.2 min (90 atoms, 5 k-points, bands at 15 k-points) on 16 vCPUs (AMD EPYC), summing to 11 min.", "r²SCAN single point with band energies, 2 runs (10 atoms, bands at 1 k-point): 9 s (25 k-points) and 10 s (49 k-points) on 4 vCPUs (AMD EPYC).", "HSE06 single point with band energies (10 atoms, 49 k-points, bands at 1 k-point): 34 s on 16 vCPUs (AMD EPYC).", "HSE06 single point, 4 runs (cell with vacuum): from 3.9 min (20 atoms, 9 k-points) to 79 min (60 atoms, 3 k-points) on 16 vCPUs (AMD EPYC), summing to 94 min.", "HSE06 single point (50 atoms, 3 k-points, cell with vacuum): 54 min on 32 vCPUs (AMD EPYC).", "Together these used 66 vCPU-hours.", "These runs were for 7 cuts of its faces together."]}}